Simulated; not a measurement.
{"formula": "La5Fe3Al2", "space_group": "I2_13", "property": "orbital make-up of the electronic states", "method": {"name": "r²SCAN, with Löwdin's projections of the states", "program": "our DFT code", "known_error": "In our tests on 61 crystals, our DFT code and VASP agreed within 0.05 eV on a centre and 1 point on a share nine times in ten, but another choice of orbitals often changes a share by 10 to 60% of itself, and typically moves a centre by 0.1 eV, or by 0.3 for an early metal's d and 0.7 for a metal's p."}, "notes": ["Our DFT code projects the states on free atoms' orbitals, made orthogonal by Löwdin's method, and our own script averages over energy, so counts and shares are approximate.", "A shell's centre is the mean energy of the middle 80% of its filled states, over all its element's atoms, and its marks are the means around their 10% and 90% points. Its count includes its share of the bonds, so a formally empty shell has one too.", "Energies are from the Fermi level, and states are counted down to −12 eV, or −17 for La 5d and Al 3p. A shell may have gaps between its marks, so its centre is a mean and needn't be a level. Weight in a distant band can pull a mark far out, and the centre too.", "Densities of states are of both spins, and are converged to about 5%, except beside narrow peaks and in dips. Those at the Fermi level are averaged over about 0.1 eV, so beside a steep edge they take in its tail.", "The rest of the states lies in shells that aren't named, such as most elements' outer s, or in no orbital, as between the atoms. Most metals' empty p shells aren't projected on, so their neighbours' counts and shares take in part of that weight.", "The d shell of La is wide enough to take in part of the neighbours' states, so its weight in the filled states and at the Fermi level can be too high.", "The f shell of La is empty in the free atom, so its count is mixed in from other states, and its weight in the filled states and at the Fermi level depends much on the projection.", "The remaining notes are on the crystal's structure and ground state.", "r²SCAN puts the magnetic metals Cr, Fe and Co too low in energy beside many of their compounds, so one that has been made can seem unstable, most of all where that element is among its competing phases.", "r²SCAN can give a metal moments that are too large, or that the real one lacks, and can choose the wrong order."], "caution": "The crystal's structure or ground state is in some doubt; see the notes after the results.", "values": {"filled_shells": {"La 5d": {"electrons_per_atom": 2.4, "centre_eV": -1.61, "lower_mark_eV": -3.9, "upper_mark_eV": -0.4}, "La 4f": {"electrons_per_atom": 0.2, "centre_eV": -1.09, "lower_mark_eV": -2.7, "upper_mark_eV": -0.2}, "Fe 3d": {"electrons_per_atom": 6.8, "centre_eV": -2.06, "lower_mark_eV": -3.0, "upper_mark_eV": -0.5}, "Al 3p": {"electrons_per_atom": 2.2, "centre_eV": -1.9, "lower_mark_eV": -3.9, "upper_mark_eV": -0.5}}, "states_at_the_fermi_level_per_eV_per_atom": 0.78, "mean_states_per_eV_per_atom_in_ranges_from_the_fermi_level": {"−1.5 to 0 eV": 1.14, "−0.3 to 0 eV": 0.82, "0 to 0.3 eV": 0.85, "0 to 1.5 eV": 0.99}, "shares_at_the_fermi_level_percent": {"La 5d": 41, "Fe 3d": 31, "Al 3p": 10, "La 4f": 5, "the rest": 12}, "states_at_the_fermi_level_per_eV_per_atom_of_its_element": {"La 5d": 0.64, "La 4f": 0.085, "Fe 3d": 0.81, "Al 3p": 0.38}}, "structure": {"cell": {"a": 9.975}, "sites": [["La", "8a", 0.1035, 0.1035, 0.1035], ["La", "12b", 0.44, 0, 0.25], ["Fe", "12b", 0.8577, 0, 0.25], ["Al", "8a", 0.2932, 0.2932, 0.2932]], "relaxed_in": "r²SCAN", "starting_structure": "a guess, made by putting other elements into another crystal's structure, and relaxing or resizing it with learned potentials"}, "ground_state": {"method": "r²SCAN", "program": "our DFT code", "energy_above_hull_meV_per_atom": 214, "magnetic_order": "antiferromagnetic"}, "notes_on_the_results": {"notes": ["Within 1.5 eV of the Fermi level the density of states, per eV and atom and averaged over about 0.1 eV, is highest (1.37) at −0.90 eV. Within 1.5 eV of the Fermi level it is lowest (0.77) at +0.05 eV.", "The remaining notes are on the crystal's structure and ground state.", "A non-collinear magnetic order, of which none was calculated, is likely to be lower.", "In its magnetic order, a distortion strains the crystal by up to 0.8% and shifts atoms by up to 0.05 Å, which is averaged out in the structure that is given."]}, "run_times": {"this_property": ["Our DFT code, r²SCAN single point with density of states (40 atoms, 4×4×4 k-mesh, 7×7×7 k-mesh for the density of states, spin-polarised): 59 min on 16 vCPUs (Intel Xeon)."]}}